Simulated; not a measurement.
{"formula": "BaCoIrAs2", "space_group": "I-4m2", "property": "relaxed structure and formation energy", "method": {"name": "r²SCAN", "program": "dft", "known_error": "On magnetic metals in our tests, it missed measured formation enthalpies by 0.08 eV per atom and volumes by 2% on average. Its competing phases and elements may have used any of our builds. Put on one zero, their energies agreed within 0.13 meV per atom in nine of ten, but about one magnetic run in fifty ended in another state."}, "notes": ["A learned potential took the relaxation's first steps, and DFT finished it. No distortion of lower symmetry was looked for, except any that an order of spins or orbitals brings, so the crystal may be unstable against one.", "The values with spin–orbit coupling rest on a further run, with no atom moved and the spins started along c. All the others leave it out.", "The hull is built from a list of measured and predicted phases of these elements, in the same method. Most of those were relaxed by a learned potential and then loosely by DFT, which in a few left the potential's cell as it was.", "In our tests the cohesive energies of 22 transition metals missed by 0.4 eV per atom on average, and a compound carries its elements' errors in proportion.", "The states at the Fermi level are averaged over about 0.1 eV.", "Our list of phases has no other structure of this formula, so none was compared.", "r²SCAN puts the magnetic metals Cr, Fe and Co too low in energy beside many of their compounds, so one that has been made can seem unstable, most of all where that element is among its competing phases. In our tests, the formation energies of CoSb, Co₂P, Zr₂Co, HfCo₂, FeGe, FeSi and Cr₃Si lay about 0.1 to 0.2 eV per atom above measured ones, but those of Pt's alloys with Cr or Fe (CrPt₃, FePt, FePt₃ and Fe₃Pt) lay about as far below.", "r²SCAN can give a metal moments that are too large, or that the real one lacks, and can choose the wrong order."], "values": {"formation_energy_eV_per_atom": -0.687, "energy_above_hull_meV_per_atom": 22, "cohesive_energy_eV_per_atom": 4.61, "band_gap_eV": 0.0, "states_at_fermi_level_per_eV_per_atom": 0.54, "unenhanced_sommerfeld_coefficient_mJ_per_K2_per_mol_of_atoms": 1.28, "density_g_per_cm3": 8.51, "volume_Å3_per_atom": 21.0, "magnetic_order": "antiferromagnetic", "kind_of_order_is_decided_in_this_method": true, "net_moment_μB_per_formula_unit": 0.0, "formation_energy_with_spin_orbit_eV_per_atom": -0.68, "band_gap_with_spin_orbit_eV": 0.0, "states_at_fermi_level_with_spin_orbit_per_eV_per_atom": 0.55, "dimensions_of_bonding": 3, "is_polar": false, "nearest_neighbours_Å": {"Co–As": 2.4, "Ir–As": 2.4, "Ba–As": 3.45}, "neighbours": {"Ba": "8 As at 3.45 Å [BaAs₈ cube]", "Co": "4 As at 2.40 Å and 4 Ir at 2.89 Å [CoAs₄ tetrahedron, angles 106 to 117°]", "Ir": "4 As at 2.40 Å and 4 Co at 2.89 Å [IrAs₄ tetrahedron, angles 106 to 117°]", "As": "2 Co at 2.40 Å, 2 Ir at 2.40 Å and 4 Ba at 3.45 Å"}, "shortest_distances_of_other_pairs_Å": {"Ba–Co": 3.75, "Ba–Ir": 3.75}, "lowest_mixture_of_other_formulas": [{"formula": "BaIr2As2", "space_group": "I4/mmm", "share_of_atoms": 0.333, "formation_energy_eV_per_atom": -0.754, "structure_is_by_analogy": true}, {"formula": "BaAs", "space_group": "P-62m", "share_of_atoms": 0.267, "formation_energy_eV_per_atom": -1.3, "structure_is_by_analogy": true}, {"formula": "IrAs2", "space_group": "P2_1/c", "share_of_atoms": 0.2, "formation_energy_eV_per_atom": -0.555, "structure_is_from": "the Materials Project"}, {"formula": "Co", "share_of_atoms": 0.2}], "energy_above_that_mixture_meV_per_atom": 22}, "structure": {"cell": {"a": 4.088, "c": 12.569}, "sites": [["Ba", "2a", 0, 0, 0], ["Co", "2c", 0, 0.5, 0.25], ["Ir", "2d", 0, 0.5, 0.75], ["As", "4e", 0, 0, 0.3506]], "relaxed_in": "r²SCAN", "before_relaxation": {"source": "a calculated one from the Alexandria database", "space_group": "I-4m2", "cell": {"a": 3.995, "c": 13.128}, "sites": [["Ba", "2a", 0, 0, 0], ["Co", "2c", 0, 0.5, 0.25], ["Ir", "2d", 0, 0.5, 0.75], ["As", "4e", 0, 0, 0.3546]]}}, "notes_on_the_results": {"notes": ["Through its 8 As, Ba shares faces with 4 Ba, edges with 4 Ba, 4 Co and 4 Ir, and corners with 8 Co and 8 Ir. Through its 4 As, Co shares edges with 4 Ba and 4 Ir, and corners with 8 Ba and 4 Co (Co–As–Co 117°). Through its 4 As, Ir shares edges with 4 Ba and 4 Co, and corners with 8 Ba and 4 Ir (Ir–As–Ir 117°).", "The formation energy is relative to bcc Ba, ferromagnetic fcc Co (lower in r²SCAN than its usual form), fcc Ir and black As (not its usual form)."]}, "run_times": {"relaxation_and_ground_state": ["The learned potential PET-OMat, first guess at the structure, which DFT may not use (5 atoms): 12 s on 4 vCPUs (AMD EPYC).", "r²SCAN single point, 6 runs: from 9 s (5 atoms, 288 k-points, light settings) to 26 s (5 atoms, 864 k-points, spin-polarised) on 4 vCPUs (AMD EPYC), summing to 1.7 min.", "r²SCAN single point, 2 runs (10 atoms, spin-polarised): 15 s (144 k-points, light settings) and 18 s (432 k-points) on 16 vCPUs (AMD EPYC).", "r²SCAN relaxation, 2 runs (5 atoms, 400 k-points, spin-polarised): 36 s (6 steps) and 45 s (7 steps) on 4 vCPUs (AMD EPYC).", "r²SCAN relaxation, 2 runs (10 atoms, spin-polarised, 5 steps): 30 s (200 k-points) and 42 s (432 k-points) on 16 vCPUs (AMD EPYC).", "r²SCAN single point with band energies (10 atoms, 432 k-points, bands at 186 k-points, spin-polarised): 47 s on 16 vCPUs (AMD EPYC).", "r²SCAN single point with density of states (10 atoms, 90 k-points, 720-point k-mesh for the density of states, spin-polarised): 34 s on 16 vCPUs (AMD EPYC).", "r²SCAN+SOC single point with density of states (10 atoms, 90 k-points, 720-point k-mesh for the density of states): 57 s on 16 vCPUs (AMD EPYC).", "Together these used 78 vCPU-minutes."]}}